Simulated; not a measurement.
{"formula": "CoSb3(PO4)6", "space_group": "P1", "property": "Bader charges", "method": {"name": "r²SCAN+U (U = 2.3 eV on Co), with Bader's analysis of the density", "program": "our DFT code", "known_error": "In our tests on over 100 crystals, our DFT code's and VASP's mean charges of an element differed by 0.01 e in the median, and by about 0.3 e at most, in perchlorates, where our DFT code's match a calculation with all the electrons."}, "notes": ["A Bader charge is not an oxidation state: in a salt it's usually smaller, and in an alloy it also counts how the atoms share the space.", "Our own script averages the atoms' charges, and gives any maximum of the density on a bond between two like atoms of a non-metal or metalloid to those atoms.", "The values leave out spin–orbit coupling.", "The remaining notes are on the crystal's structure and ground state.", "In our tests on oxides, the gap in r²SCAN with a U missed measured ones by 0.5 eV on average, and was about as often too wide as too narrow.", "r²SCAN+U can choose the wrong magnetic order, or give one to a crystal that really has none.", "With a U, an order of the d orbitals can distort a crystal far more than it really does."], "caution": "The crystal's structure or ground state is in some doubt; see the notes after the results.", "structure": {"cell": {"a": 8.275, "b": 8.282, "c": 8.826, "alpha": 90.08, "beta": 117.94, "gamma": 119.79}, "sites": [["Co", "1a", 0, 0, 0], ["Sb", "1a", 0.0089, 0.5035, 0.5137], ["Sb", "1a", 0.5814, 0.7887, 0.3701], ["Sb", "1a", 0.5914, 0.2934, 0.8877], ["P", "1a", 0.0794, 0.1826, 0.6972], ["P", "1a", 0.0809, 0.3944, 0.1874], ["P", "1a", 0.5049, 0.1086, 0.189], ["P", "1a", 0.5135, 0.8939, 0.6988], ["P", "1a", 0.7943, 0.6829, 0.1884], ["P", "1a", 0.7995, 0.6147, 0.697], ["O", "1a", 0.0182, 0.1887, 0.1507], ["O", "1a", 0.026, 0.1665, 0.8386], ["O", "1a", 0.1082, 0.4589, 0.3665], ["O", "1a", 0.1472, 0.3847, 0.6675], ["O", "1a", 0.2704, 0.1608, 0.7388], ["O", "1a", 0.2833, 0.7571, 0.6709], ["O", "1a", 0.3029, 0.5392, 0.2063], ["O", "1a", 0.3239, 0.1353, 0.1442], ["O", "1a", 0.4451, 0.9054, 0.2095], ["O", "1a", 0.4884, 0.8513, 0.5157], ["O", "1a", 0.562, 0.1243, 0.0426], ["O", "1a", 0.5696, 0.1041, 0.7339], ["O", "1a", 0.609, 0.4794, 0.0427], ["O", "1a", 0.6272, 0.4633, 0.7358], ["O", "1a", 0.6563, 0.6269, 0.5116], ["O", "1a", 0.6685, 0.7624, 0.2059], ["O", "1a", 0.6753, 0.8643, 0.8461], ["O", "1a", 0.7173, 0.2589, 0.3707], ["O", "1a", 0.883, 0.0247, 0.513], ["O", "1a", 0.9106, 0.652, 0.3718], ["O", "1a", 0.9132, 0.5238, 0.673], ["O", "1a", 0.9144, 0.4275, 0.0359], ["O", "1a", 0.9589, 0.8172, 0.1454], ["O", "1a", 0.9718, 0.8091, 0.8392]], "relaxed_in": "r²SCAN+U (U = 2.3 eV on Co)", "starting_structure": "a calculated one from the Materials Project"}, "values": {"mean_charges_e": {"Co": 1.95, "Sb": 3.31, "P": 3.91, "O": -1.47}, "mean_basin_volumes_Å3": {"Co": 7.3, "Sb": 8.4, "P": 2.7, "O": 15.7}}, "ground_state": {"method": "r²SCAN+U", "program": "our DFT code", "energy_above_hull_meV_per_atom": 0, "magnetic_order": "ferromagnetic", "kind_of_order_is_decided_in_this_method": false}, "notes_on_the_results": {"notes": ["The basins leave out 4% of the cell, where the density is under 0.001 electrons per bohr³.", "The remaining notes are on the crystal's structure and ground state.", "The crystal's structure is within 0.1 Å of space group R3.", "The crystal's relaxation began in space group R3 with 34 atoms in the primitive cell, and didn't keep that symmetry.", "The magnetic order is undecided, since the lowest states are too close to rank with confidence. The spins lie 8.3 Å or more apart and hardly couple, so they would be paramagnetic at all but the lowest temperatures."]}, "run_times": {"this_property": ["Our DFT code, r²SCAN+U single point with Bader charges (34 atoms, 108 k-points, spin-polarised): 5.3 min on 16 vCPUs (Intel Xeon)."]}}